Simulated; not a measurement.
{"material": "AlN with Mg on 12.5% of the cation sites and W on 4.17% of the cation sites, stress-free", "series": ["AlN with 3n Mg on cation sites and n W on cation sites, in a cell of 48 formula units, stress-free: the number n changes"], "method": "Plane-wave PAW DFT in our DFT code, with static nuclei, in a neutral periodic cell of 48 formula units, Al40Mg6W2N48. Structures were searched with the learned potential PET-MAD, which also proposed the steps, and relaxed on r²SCAN+rVV10's forces at the k-point (¼, ¼, ¼). Values in r²SCAN, PBEsol and LDA are each relaxed again in that functional, on its own lattice, and HSE06's are single points on the r²SCAN+rVV10 structures. Energies, gaps and charges are taken on four k-points that include Γ, after a search for lower electronic states, which also tries spin in the main method, and in the others if the gap is narrow. A gap is between the last filled and the first empty level there, a defect's included. The smooth cutoff is centred at 570 eV, or 510 eV in HSE06. The cell's size and c/a are free, and it keeps its hexagonal shape. The cations are in one fixed quasi-random arrangement. Coordinations are Hoppe's effective ones, with their weighted bond lengths. The dopants' and vacancies' sites aren't searched again in the reversed state, so it can differ in energy. Uniform reversal is a climbing elastic band on which the columns of atoms along c are held in step. The atoms are otherwise free. A barrier is its top over the starting state. That top wasn't tested for a second unstable direction, so a lower way may lie beside it. The polarisation is half the charge that a reversal moves along c, by Berry phases. Those phases, and the images' and the reversed state's energies, are at (¼, ¼, ¼). The steepest slope is the field along c at which the band's own path would run downhill throughout. Nothing is relaxed in a field, so it only estimates the intrinsic coercive field. Real films switch by nuclei and moving walls, at lower fields. The free path holds no atoms, and its barrier depends on the cell's size. It was searched with PET-MAD, on which its way between the saddles rests. The other methods have only the saddle that is highest in the main one.", "known_errors": ["The checks against measurements give mean differences, for r²SCAN+rVV10 unless another method is named. Our marks were set beforehand. A value's is in brackets, and changes between compositions or stresses have to be within 50% of their size, with 80% going the right way.", "The polarisation, against the remanent one of AlScN, AlBN, AlYN, AlGdN, GaScN and ZnMgO films: 7% off on 15 values (mark 10%); the changes are 37% off; 6 of 6 go the right way. This met our marks.", "The steepest slope of a uniform reversal's energy against its polarisation, in stress-free cells, against alloy films' coercive fields: 4.0 times as large on 9 values (mark 50%). This missed our marks. In clamped AlScN it's 6 times. Films switch by nuclei and moving walls.", "That slope's relative changes, against those of coercive fields: the changes are 39% off; 12 of 14 go the right way. This met our marks.", "Barriers have no measured values. Other dopants weren't checked, nor the effects of vacancies.", "VASP's r²SCAN+rVV10 differs by 1% on 6 barriers (of 228 meV per formula unit on average).", "In undoped crystals, on 24 barriers (of 409 meV per formula unit on average), the differences from the RPA are 3% for r²SCAN+rVV10, 4% for r²SCAN, 8% for PBEsol, 4% for LDA and 2% for HSE06.", "The free path is searched twice, the second time harder, and the lower sound one is kept. ", "Our DFT code warns that the Berry phases' mesh is coarse, but 2×2×4 k-points changed 7 polarisations by 0.2% at most.", "Another quasi-random arrangement of the dopants changed 12 uniform barriers by 4% on average, and 19 meV per formula unit at most."], "starting_state": {"r²SCAN+rVV10": {"a_A": 3.157, "c_A": 4.994, "c_over_a": 1.582, "mean_u": 0.3851, "least_and_most_buckling_of_a_column_A": [0.41, 0.66], "volume_per_cation_site_A3": 21.55, "by_element": {"Al": {"coordination": 3.9, "bond_A": 1.888, "bader_charge_e": 2.5}, "Mg": {"coordination": 3.9, "bond_A": 2.045, "bader_charge_e": 1.7}, "W": {"coordination": 4.0, "bond_A": 1.871, "bader_charge_e": 2.51}, "N": {"coordination": 3.8, "bond_A": 1.902, "bader_charge_e": -2.4}}}, "gap_eV": {"r²SCAN+rVV10": 1.62, "HSE06": 2.48}}, "uniform_reversal": {"by the layered hexagonal structure": {"motion": "Each buckled layer flattens, and buckles the other way.", "barrier_meV_per_formula_unit": {"r²SCAN+rVV10": 136.5, "r²SCAN": 145.6, "PBEsol": 110.1, "LDA": 105.7, "HSE06": 135.9}, "polarisation_uC_per_cm2": {"r²SCAN+rVV10": 126.1, "r²SCAN": 126.0, "PBEsol": 124.9, "LDA": 126.7}, "steepest_slope_as_a_field_there_and_back_MV_per_cm": {"r²SCAN+rVV10": [20.1, 20.7], "r²SCAN": [21.2, 21.9], "PBEsol": [16.7, 17.3], "LDA": [16.5, 17.0]}, "reversed_state's_energy_meV_per_formula_unit": {"r²SCAN+rVV10": 2.8, "r²SCAN": 2.4, "PBEsol": 3.0, "LDA": 3.3}, "r²SCAN+rVV10": {"anions'_mean_travel_against_the_cations_A": 1.131, "effective_charge_of_an_anion_over_that_travel_e": -3.0, "images": {"charge_switched_uC_per_cm2": [0.0, 8.4, 19.6, 36.6, 60.4, 91.6, 129.5, 165.0, 194.9, 217.4, 233.5, 244.4, 252.3], "energy_meV_per_formula_unit": [0.0, 12.3, 42.2, 84.2, 121.6, 136.1, 131.1, 136.6, 122.4, 85.7, 44.6, 14.9, 2.8], "largest_force_left_eV_per_A": 0.08}}, "top": {"r²SCAN+rVV10": {"a_A": 3.301, "c_A": 4.32, "c_over_a": 1.309, "mean_u": 0.5313, "least_and_most_buckling_of_a_column_A": [-0.17, 0.12], "volume_per_cation_site_A3": 20.38, "by_element": {"Al": {"coordination": 4.2, "bond_A": 1.925, "bader_charge_e": 2.52}, "Mg": {"coordination": 4.5, "bond_A": 2.064, "bader_charge_e": 1.71}, "W": {"coordination": 4.3, "bond_A": 1.918, "bader_charge_e": 2.55}, "N": {"coordination": 4.2, "bond_A": 1.937, "bader_charge_e": -2.42}}}, "gap_eV": {"r²SCAN+rVV10": 1.17, "HSE06": 1.94}}}}, "lowest_free_path_found": {"search": "PET-MAD relaxed 10 paths, towards 1 reversed state. The one that was kept, by its r²SCAN+rVV10 top, began as the route by the layered hexagonal structure, taken by single columns. It has 20 high summits in PET-MAD, of which r²SCAN+rVV10 refined 2.", "barrier_meV_per_formula_unit": {"r²SCAN+rVV10": 73.6, "r²SCAN": 70.1, "PBEsol": 72.0, "LDA": 75.0, "HSE06": 70.4}, "r²SCAN+rVV10": {"barrier_eV_per_cell": 3.53, "barrier_over_the_lowest_uniform_one": 0.54, "columns_at_the_top": {"under a fifth of the way": 14, "on their way": 1, "over four fifths of the way": 9}}, "top": {"r²SCAN+rVV10": {"a_A": 3.165, "c_A": 5.061, "c_over_a": 1.599, "mean_u": 0.4794, "least_and_most_buckling_of_a_column_A": [-0.65, 0.69], "volume_per_cation_site_A3": 21.95, "by_element": {"Al": {"coordination": 3.8, "bond_A": 1.885, "bader_charge_e": 2.5}, "Mg": {"coordination": 3.9, "bond_A": 2.042, "bader_charge_e": 1.7}, "W": {"coordination": 4.0, "bond_A": 1.87, "bader_charge_e": 2.5}, "N": {"coordination": 3.8, "bond_A": 1.898, "bader_charge_e": -2.4}}}, "gap_eV": {"r²SCAN+rVV10": 1.56, "HSE06": 2.4}}}, "changes": {"from": "AlN, stress-free", "the barrier to uniform reversal by the layered hexagonal structure, in meV per formula unit": {"r²SCAN+rVV10": -89.7, "r²SCAN": -89.2, "PBEsol": -84.4, "LDA": -88.4, "HSE06": -87.7, "methods_agree_on_the_sign": "yes"}, "the barrier on the lowest free path found, in meV per formula unit": {"r²SCAN+rVV10": -21.4, "r²SCAN": -21.3, "PBEsol": -20.5, "LDA": -21.0, "HSE06": -21.6, "methods_agree_on_the_sign": "yes"}, "the polarisation that reverses by the layered hexagonal structure, in μC/cm²": {"r²SCAN+rVV10": -8.9, "r²SCAN": -8.7, "PBEsol": -8.9, "LDA": -9.3, "methods_agree_on_the_sign": "yes"}}, "r²SCAN+rVV10_structure_at_the_top_by_the_layered_hexagonal_structure": {"cell_A": [[9.902, 0.0, 0.0], [0.0, 11.434, 0.0], [0.0, 0.0, 8.641]], "fractional_positions": {"Al": "0.0043 0.0012 0.9657; 0.1651 0.2513 0.9606; 0.9995 0.1655 0.2093; 0.1650 0.4135 0.2165; 0.0007 0.0023 0.4587; 0.1625 0.2509 0.4640; 0.9972 0.1651 0.7156; 0.1586 0.4131 0.7082; 0.0020 0.5018 0.9663; 0.1673 0.7497 0.9626; 0.0044 0.6695 0.2104; 0.1658 0.9165 0.2149; 0.9989 0.5019 0.4577; 0.1657 0.7514 0.4613; 0.0007 0.6686 0.7151; 0.1625 0.9157 0.7097; 0.3268 0.0027 0.9642; 0.4943 0.2470 0.9765; 0.3269 0.1656 0.2147; 0.4985 0.4119 0.2094; 0.4979 0.2461 0.4486; 0.3285 0.1643 0.7096; 0.3290 0.5000 0.9964; 0.4991 0.7438 0.9754; 0.4958 0.9202 0.2330; 0.5010 0.7474 0.4471; 0.4977 0.9155 0.6931; 0.8372 0.2538 0.9653; 0.6708 0.1679 0.2279; 0.6703 0.9986 0.4552; 0.8377 0.2540 0.4582; 0.6713 0.1673 0.6986; 0.8371 0.4185 0.7177; 0.6689 0.5004 0.9841; 0.8349 0.7435 0.9665; 0.8398 0.9142 0.2283; 0.6723 0.5005 0.4400; 0.8347 0.7447 0.4575; 0.6661 0.6755 0.7181; 0.8386 0.9138 0.6991", "Mg": "0.3286 0.0009 0.4627; 0.3299 0.6679 0.2180; 0.3304 0.5020 0.4649; 0.3351 0.6743 0.7139; 0.8387 0.4162 0.2083; 0.6684 0.6693 0.2091", "W": "0.5031 0.4141 0.7168; 0.6669 0.0003 0.9703", "N": "0.9988 0.0022 0.2239; 0.1625 0.2473 0.2289; 0.9973 0.1657 0.4826; 0.1534 0.4114 0.4837; 0.9947 0.0006 0.7358; 0.1636 0.2464 0.7308; 0.9987 0.1672 0.9768; 0.1663 0.4149 0.9755; 0.0109 0.5058 0.2263; 0.1567 0.7578 0.2277; 0.9985 0.6653 0.4823; 0.1538 0.9159 0.4803; 0.0004 0.5020 0.7341; 0.1552 0.7568 0.7336; 0.9998 0.6665 0.9776; 0.1658 0.9187 0.9800; 0.3328 0.0025 0.2194; 0.5011 0.2451 0.2228; 0.3332 0.1786 0.4809; 0.5179 0.4056 0.4880; 0.3358 0.9995 0.7367; 0.5037 0.2435 0.7383; 0.3306 0.1687 0.9791; 0.5003 0.4116 0.9719; 0.3346 0.4829 0.2164; 0.5021 0.7635 0.2161; 0.3354 0.6783 0.4779; 0.5129 0.9153 0.4732; 0.3379 0.4848 0.7179; 0.5117 0.7633 0.7459; 0.3319 0.6618 0.9764; 0.5039 0.9252 0.9843; 0.6704 0.0021 0.2245; 0.8344 0.2409 0.2281; 0.6661 0.1648 0.4743; 0.8319 0.4183 0.4899; 0.6701 0.0027 0.7344; 0.8298 0.2489 0.7318; 0.6661 0.1664 0.9830; 0.8331 0.4169 0.9669; 0.6563 0.4925 0.2231; 0.8436 0.7548 0.2286; 0.6671 0.6631 0.4883; 0.8331 0.9180 0.4743; 0.6616 0.5028 0.7383; 0.8347 0.7541 0.7321; 0.6701 0.6635 0.9704; 0.8305 0.9159 0.9841"}}, "run_times": ["one route's r²SCAN+rVV10 relaxations and elastic bands in our DFT code, with starts and steps from PET-MAD (96 atoms): 725 s on 8 vCPUs (AMD EPYC 9755).", "a search for paths with PET-MAD, and its r²SCAN+rVV10 saddles in our DFT code, 2 runs (96 atoms): 2,078 to 7,074 s each on 16 vCPUs (AMD EPYC 9755, Intel Xeon 6975P-C).", "r²SCAN+rVV10 single points in our DFT code, with a search for lower electronic states and Bader charges (96 atoms): 501 s on 8 vCPUs (AMD EPYC 9755).", "the phases, bands and saddle relaxed again in r²SCAN, in our DFT code, with steps from PET-MAD (96 atoms): 758 s on 8 vCPUs (AMD EPYC 9755).", "r²SCAN single points in our DFT code, with a search for lower electronic states (96 atoms): 260 s on 8 vCPUs (AMD EPYC 9755).", "the phases, bands and saddle relaxed again in PBEsol, in our DFT code, with steps from PET-MAD (96 atoms): 330 s on 8 vCPUs (AMD EPYC 9755).", "PBEsol single points in our DFT code, with a search for lower electronic states (96 atoms): 70 s on 8 vCPUs (AMD EPYC 9755).", "the phases, bands and saddle relaxed again in LDA, in our DFT code, with steps from PET-MAD (96 atoms): 303 s on 8 vCPUs (AMD EPYC 9755).", "LDA single points in our DFT code, with a search for lower electronic states (96 atoms): 55 s on 8 vCPUs (AMD EPYC 9755).", "HSE06 single points in our DFT code, with a search for lower electronic states (96 atoms): 84 s on one H100.", "r²SCAN+rVV10 single points in our DFT code, with a search for lower electronic states and Berry phases (96 atoms): 474 s on 8 vCPUs (AMD EPYC 9755).", "r²SCAN single points in our DFT code, with a search for lower electronic states and Berry phases (96 atoms): 455 s on 8 vCPUs (AMD EPYC 9755).", "PBEsol single points in our DFT code, with a search for lower electronic states and Berry phases (96 atoms): 87 s on 8 vCPUs (AMD EPYC 9755).", "LDA single points in our DFT code, with a search for lower electronic states and Berry phases (96 atoms): 67 s on 8 vCPUs (AMD EPYC 9755)."]}